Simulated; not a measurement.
{"material": "amorphous C₇₉B₁₂H₉ at 2.801 g/cm³", "nominal_atomic_percent": {"B": 12.0, "C": 79.0, "H": 9.0}, "how_its_cells_were_made": "Learned potentials (NEPs) cooled 6 melts of about 105 atoms (starting temperature 4000 K) at 8.8 to 140 K/ps, at the stated density. Of several coolings of each, the amorphous one of lowest energy was annealed by the learned potential PET-MAD. The amorphous ones were 6 from NEP89. VASP, in r²SCAN+rVV10 without spin, then relaxed each glass's atoms at 0 K. Springs hindered gas molecules from forming while it was hot. The density is an input. So fast a quench leaves far more dangling bonds than a real film has, and the composition may really crystallise or unmix.", "cell": "Number 5 of 6. One cell's values scatter about the glass's.", "atoms_in_the_cell": {"B": 13, "C": 83, "H": 9}, "structure": {"method": "A learned potential's quench, last relaxed in r²SCAN+rVV10 by our DFT code.", "cubic_cell_side_angstrom": 8.792, "positions_angstrom": {"B": [[5.71, 1.26, 1.96], [0.1, 8.55, 8.3], [3.56, 2.93, 7.92], [4.51, 0.22, 6.46], [3.34, 0.55, 3.17], [6.05, 7.17, 2.52], [6.16, 0.53, 6.95], [8.63, 6.16, 7.19], [4.6, 1.08, 0.69], [8.48, 3.4, 2.79], [5.46, 5.13, 4.64], [7.3, 0.51, 1.72], [0.84, 0.97, 6.58]], "C": [[4.38, 0.96, 4.4], [6.93, 1.36, 8.03], [4.49, 0.17, 1.99], [3.26, 1.85, 0.33], [8.65, 5.26, 4.8], [4.16, 7.54, 6.17], [2.65, 7.98, 3.61], [1.69, 7.36, 2.68], [8.58, 6.48, 5.64], [2.31, 0.74, 8.79], [3.92, 6.13, 0.99], [6.16, 6.54, 4.77], [6.97, 0.29, 4.8], [8.65, 8.64, 6.36], [1.89, 8.05, 5.06], [3.53, 2.56, 6.33], [2.84, 2.56, 1.66], [7.19, 6.85, 3.56], [2.55, 5.26, 1.24], [8.05, 5.56, 3.41], [7.17, 8.42, 6.18], [0.06, 5.02, 1.03], [5.53, 0.0, 4.28], [6.03, 4.5, 2.35], [4.4, 4.33, 7.94], [7.02, 6.08, 7.21], [5.82, 6.43, 8.09], [2.29, 5.73, 6.77], [7.18, 1.81, 4.9], [4.82, 8.35, 0.44], [8.0, 8.21, 3.99], [1.22, 4.46, 4.64], [1.18, 3.52, 6.98], [7.56, 3.8, 7.92], [6.16, 2.65, 4.6], [8.27, 2.89, 1.29], [4.47, 6.7, 7.39], [1.26, 3.6, 8.35], [4.98, 7.47, 4.76], [2.72, 6.89, 5.76], [4.09, 4.96, 5.51], [0.34, 7.8, 5.17], [3.61, 3.52, 5.36], [0.26, 2.41, 6.56], [3.86, 7.0, 3.78], [6.18, 7.71, 0.22], [1.36, 4.97, 0.21], [6.21, 4.62, 1.05], [7.61, 4.2, 0.57], [1.29, 7.47, 8.36], [1.75, 5.85, 2.49], [5.14, 5.27, 0.2], [2.86, 2.01, 2.89], [7.19, 4.27, 3.22], [0.3, 5.44, 2.3], [1.68, 4.49, 6.08], [3.44, 1.17, 5.76], [7.07, 6.88, 5.93], [4.59, 6.4, 2.5], [7.38, 4.63, 6.89], [3.53, 4.29, 3.11], [8.37, 2.77, 5.29], [3.83, 5.36, 6.99], [2.15, 0.53, 5.78], [7.72, 4.18, 5.49], [6.56, 4.04, 4.59], [0.57, 3.11, 4.14], [0.58, 7.92, 2.2], [2.33, 5.15, 3.74], [0.97, 1.08, 8.62], [3.21, 3.98, 1.71], [8.51, 0.19, 2.75], [8.08, 2.42, 7.76], [4.87, 5.05, 3.1], [2.49, 8.1, 8.61], [1.24, 6.05, 7.91], [3.19, 5.98, 4.66], [7.35, 0.04, 0.13], [0.37, 2.44, 0.1], [5.69, 8.67, 2.74], [4.9, 2.27, 4.0], [3.79, 7.36, 8.75], [3.62, 3.05, 3.87]], "H": [[5.32, 2.24, 2.75], [6.22, 1.94, 8.63], [7.44, 2.14, 1.37], [6.59, 7.09, 1.12], [0.26, 1.07, 3.08], [4.16, 3.9, 1.2], [1.31, 2.33, 4.03], [5.25, 3.92, 7.36], [0.01, 7.29, 1.54]]}}, "density": {"method": "It's an input.", "g_per_cm3": 2.8}, "pressure": {"method": "The static pressure at that density, in r²SCAN+rVV10 by our DFT code.", "known_error": "It was within 1.5 GPa of VASP's in 19 films. It depends on the quench, and isn't a prediction of a deposited film's stress.", "gpa": 2.4}, "thermal_conductivity": {"method": "Calculated by the harmonic theory of Allen and Feldman, in r²SCAN+rVV10 without spin, by our plane-wave PAW DFT code. That relaxed the cell's atoms again at its volume, to 0.003 eV/Å, and found its force constants by perturbation theory, at 500 eV and the k-point (¼, ¼, ¼). They were interpolated to 4×4×4 wavevectors, with the long-ranged forces of the Born charges. A mode's diffusivity sums its couplings to the others by the heat flux, and we gave that sum's delta function a Gaussian's standard deviation of 2.8 meV, which is four spacings of the lower half of the modes. The modes have Bose–Einstein statistics, and the structure is frozen at every temperature. Anharmonicity, the long free paths of sound waves, any electrons' heat and a film's interfaces are left out.", "known_error": "It failed its check, and can read far too low. For 17 films of silicon nitride, silicon and carbon at room temperature, it gave a median 0.7 of the measured value, and 0.4 to 1.0 for eight in ten. It told them apart no better than one constant does. Hydrogenated silicon came out at a third of the measured value, and a bulk diamond-like carbon at under a tenth. Three carbon films read 0.8 to 1.5 at room temperature, and 0.4 to 0.9 at 100 K.", "cautions": ["Some of these results are doubtful; see the notes after them."], "at_300_k_w_per_m_k": 1.91, "along_x_y_and_z_at_300_k_w_per_m_k": [1.89, 1.97, 1.87], "by_temperature_w_per_m_k": {"100 K": 0.42, "150 K": 0.812, "200 K": 1.22, "250 K": 1.59, "300 K": 1.91, "400 K": 2.39, "500 K": 2.71, "600 K": 2.92}, "notes_on_the_results": {"cautions": ["In this cell, halving or doubling the Gaussian changes the value at 300 K by 11%.", "In this cell, halving or doubling the Gaussian changes the value at 100 K by 36%."]}}, "dielectric_response": {"method": "Perturbation theory in r²SCAN+rVV10 by our DFT code, on a shifted 2×2×2 mesh, with the ions' part from the harmonic modes at Γ. One soft mode can dominate that part in a cell.", "known_error": "These weren't checked against measurements, and defect levels in a quenched cell's gap can inflate them. In 16 cells the electronic constant was a median 7% above that of a method in VASP, and the static one 11%.", "electronic_dielectric_constant": 9.79, "static_dielectric_constant": 11.8, "mean_born_charges_e": {"B": 1.06, "C": -0.15, "H": -0.14}}, "run_times": ["r²SCAN+rVV10 relaxation, perturbation theory with a field and Allen–Feldman sums in our DFT code (105 atoms): 390 s on 16 vCPUs (AMD EPYC)."]}